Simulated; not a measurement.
{"formula": "V3BrCl7", "space_group": "Cm", "property": "relaxed structure and formation energy", "method": {"name": "r²SCAN+U+rVV10 (U = 1 eV on V)", "program": "dft", "known_error": "On oxides and halides with a U in our tests, it missed measured formation enthalpies by 0.03 eV per atom and volumes by 2% on average. Its competing phases and elements may have used any of our builds. Put on one zero, their energies agreed within 0.13 meV per atom in nine of ten, but about one magnetic run in fifty ended in another state."}, "notes": ["A learned potential took the relaxation's first steps, and DFT finished it. No distortion of lower symmetry was looked for, except any that an order of spins or orbitals brings, so the crystal may be unstable against one.", "The hull is built from a list of measured and predicted phases of these elements, in the same method. Most of those were relaxed by a learned potential and then loosely by DFT, which in a few left the potential's cell as it was.", "The energies of the metals with a U, and of O₂, F₂ and Cl₂, each have a shift that is fitted to measured formation enthalpies.", "A label such as V1 counts that element's sites, in the structure's order.", "The formation energy is relative to V's fitted energy, solid Br₂ and Cl₂'s fitted energy.", "Our list of phases has no other structure of this formula, so none was compared.", "In our tests on five chlorides and bromides, the gap in r²SCAN with a U was up to 1.5 eV too narrow.", "r²SCAN+U+rVV10 can choose the wrong magnetic order, or give one to a crystal that really has none."], "caution": "Some of these results are doubtful; see the notes after them.", "values": {"formation_energy_eV_per_atom": -1.465, "energy_above_hull_meV_per_atom": 12, "band_gap_eV": 0.17, "gap_is_direct": true, "least_direct_gap_eV": 0.17, "density_g_per_cm3": 3.1, "volume_Å3_per_atom": 23.41, "magnetic_order": "ferromagnetic", "kind_of_order_is_decided_in_this_method": false, "net_moment_μB_per_formula_unit": 7.0, "dimensions_of_bonding": 2, "is_polar": true, "nearest_neighbours_Å": {"V–Cl": 2.35, "V–Br": 2.6}, "neighbours": {"V1": "5 Cl (2 at 2.43, 2 at 2.44 and 1 at 2.50 Å) and 1 Br at 2.62 Å [VCl₅Br octahedron, angles 85 to 96°]", "V2": "5 Cl at 2.35 to 2.49 Å and 1 Br at 2.60 Å [VCl₅Br octahedron, angles 86 to 94°]", "Br": "3 V (2 at 2.60 and 1 at 2.62 Å)", "Cl1, Cl3, Cl4 and Cl5": "2 V at 2.35 to 2.44 Å (96 to 98° apart)", "Cl2": "3 V (2 at 2.49 and 1 at 2.50 Å)"}, "shortest_distances_of_other_pairs_Å": {"V–V": 3.55}, "lowest_mixture_of_other_formulas": [{"formula": "VCl3", "space_group": "P-1", "share_of_atoms": 0.606, "formation_energy_eV_per_atom": -1.498, "structure_is_from": "the Materials Project"}, {"formula": "VCl2", "space_group": "P-3m1", "share_of_atoms": 0.273, "formation_energy_eV_per_atom": -1.623, "structure_is_from": "the Materials Project"}, {"formula": "VBr3", "space_group": "P-1", "share_of_atoms": 0.121, "formation_energy_eV_per_atom": -1.048, "structure_is_by_analogy": true}], "energy_above_that_mixture_meV_per_atom": 12}, "structure": {"cell": {"a": 12.439, "b": 7.142, "c": 8.415, "beta": 136.46}, "sites": [["V", "2a", 0, 0, 0], ["V", "4b", 0.248, 0.2484, -0.0001], ["Br", "2a", 0.6984, 0, 0.7289], ["Cl", "2a", 0.2125, 0, 0.7753], ["Cl", "2a", 0.2857, 0, 0.2437], ["Cl", "2a", 0.7842, 0, 0.2236], ["Cl", "4b", 0.0151, 0.2408, 0.221], ["Cl", "4b", 0.4809, 0.2589, 0.7762]], "relaxed_in": "r²SCAN+U+rVV10 (U = 1 eV on V)", "before_relaxation": {"source": "a calculated one from the Alexandria database", "space_group": "Cm", "cell": {"a": 12.529, "b": 7.226, "c": 8.655, "beta": 132.63}, "sites": [["V", "2a", 0, 0, 0], ["V", "4b", 0.2483, 0.2484, 0.0001], ["Br", "2a", 0.7166, 0, 0.7527], ["Cl", "2a", 0.2269, 0, 0.7988], ["Cl", "2a", 0.2686, 0, 0.2207], ["Cl", "2a", 0.7702, 0, 0.2001], ["Cl", "4b", 0.0035, 0.2336, 0.1998], ["Cl", "4b", 0.4934, 0.2659, 0.7988]]}}, "notes_on_the_results": {"notes": ["Through its 1 Br and 5 Cl, each V shares edges with 4 V.", "The strongest bonds, judged by their lengths, form layers, and the shortest contact between those is Br–Cl at 3.55 Å.", "The magnetic order is undecided, since the lowest states are too close to rank with confidence.", "Occupations of the d shells' natural orbitals, out of 1 for each spin, with U = 1 eV on V: V1, majority 0.99, 0.98, 0.81, 0.22, 0.18 and minority 0.16, 0.14, 0.05, 0.04, 0.03; V2, majority 0.99 × 2, 0.34, 0.28, 0.23 and minority 0.23, 0.19, 0.09, 0.05 × 2.", "The electrons with a U may settle in several states, and this is the lowest that a search found in this cell.", "The band gap is direct, at the zone-boundary point k = (1, 0, −0.5). Both edges of the gap belong to the majority spin. Here k is in the reciprocal axes of the conventional cell."]}, "run_times": {"relaxation_and_ground_state": ["The learned potential PET-OMat, first guess at the structure, which DFT may not use (11 atoms): 8 s on 4 vCPUs (AMD EPYC).", "r²SCAN+U+rVV10 single point, 5 runs (11 atoms): from 19 s (24 k-points, spin-polarised, light settings) to 39 s (32 k-points, spin-polarised) on 4 vCPUs (Intel Xeon), summing to 2.4 min.", "r²SCAN+U+rVV10 single point, 23 runs (spin-polarised): from 7 s (11 atoms, 80 k-points, light settings) to 57 s (11 atoms, 192 k-points) on 16 vCPUs, summing to 8.0 min.", "r²SCAN+U+rVV10 search for the lowest filling of the orbitals, 2 runs (11 atoms, spin-polarised, light settings): 43 s (12 k-points) and 3.5 min (2×2×2 k-mesh) on 4 vCPUs (Intel Xeon).", "r²SCAN+U+rVV10 relaxation, 8 runs (spin-polarised): from 15 s (11 atoms, 180 k-points, 2 steps) to 1.9 min (22 atoms, 180 k-points, 2 steps) on 16 vCPUs, summing to 6.2 min.", "r²SCAN+U+rVV10 single point with band energies, 2 runs (11 atoms, 360 k-points, spin-polarised): 32 s (bands at 149 k-points) and 43 s (bands at 18 k-points) on 16 vCPUs.", "Together these used 4.6 vCPU-hours."]}}